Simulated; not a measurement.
{"formula": "CrSnSbO6", "space_group": "P4_2nm", "property": "Mössbauer parameters", "of": {"nucleus": "121Sb"}, "method": {"name": "r²SCAN", "program": "dft", "known_error": "In our tests its isomer shifts missed 16 measured ones by 0.5 mm/s on average, and its quadrupole couplings missed 83 measured ones of various elements, three of them Sb's, by 10% in the median."}, "notes": ["Those differ slightly, which adds to the error of any difference between the runs, and can by itself fail a check.", "The parameters are for atoms at rest. Velocities are for the γ ray of 37.13 keV. They are calculated without the U, on the structure and in the magnetic order that r²SCAN+U gave. The coupling is eQVzz, for the ground level's tabulated quadrupole moment Q of −543 mb (Stone, IAEA, INDC(NDS)-0833, 2021).", "The hyperfine field rests on the calculated magnetic order, leaves out its orbital and dipolar parts, and isn't given as a value. At Sb in Pd₂MnSb it was 15% too large (Phys. Rev. C 13, OSTI 7362589).", "The isomer shift is against InSb, from the density at the nucleus by a straight line that is fitted to the measured shifts of 16 sites. In our tests that line put InSb itself at +0.47 mm/s, and not at zero. How well it ranks similar crystals hasn't been tested.", "Spin–orbit coupling is left out, which can move the gradients at and beside Sn and Sb. In our tests it moved some heavy elements' by next to nothing, and Bi's in Bi₂Se₃ by over half.", "The gradients are those of the magnetic state, whose order, uneven filling of the orbitals or slight distortion can give a site a gradient or an asymmetry that the structure's symmetry forbids.", "The remaining notes are on the crystal's structure and ground state.", "In our tests on oxides, the gap in r²SCAN with a U missed measured ones by 0.5 eV on average, and was about as often too wide as too narrow.", "r²SCAN+U can choose the wrong magnetic order, or give one to a crystal that really has none."], "values": {"sites": {"Sb": {"isomer_shift_mm_per_s": 8.14, "quadrupole_coupling_mm_per_s": 2.06, "Vzz_1e21_V_per_m2": -4.69, "asymmetry": 0.59, "Vzz_axis": "along c", "contact_hyperfine_field_T": null}}}, "structure": {"cell": {"a": 4.654, "c": 9.33}, "sites": [["Cr", "2a", 0, 0, 0], ["Sn", "2a", 0, 0, 0.3325], ["Sb", "2a", 0, 0, 0.666], ["O", "4c", 0.1884, 0.1884, 0.8322], ["O", "4c", 0.197, 0.197, 0.5044], ["O", "4c", 0.1973, 0.1973, 0.1627]], "relaxed_in": "r²SCAN+U (U = 1 eV on Cr)", "starting_structure": "a calculated one from the Materials Project"}, "ground_state": {"method": "r²SCAN+U", "program": "dft", "energy_above_hull_meV_per_atom": 0, "magnetic_order": "antiferromagnetic"}, "notes_on_the_results": {"notes": ["At Sb the calculation gives a contact hyperfine field of size 14.7 T.", "By Löwdin's projections, Sb's valence shell holds 0.99 s and 1.74 p electrons, of which the p orbital along the axis of Vzz holds 0.58 electrons, and the two across it 0.58 each on average. These counts move charge from anions to cations, so they compare only between sites with like neighbours, and to about 0.03 electron. In our tests an imbalance of under 0.2 electron followed the gradient poorly. In a few test crystals an s electron was worth about −19 mm/s of shift, and a p electron +1."]}, "run_times": {"this_property": ["r²SCAN single point, 2 runs (36 atoms, spin-polarised): 15 s (24 k-points) and 59 s (90 k-points) on 16 vCPUs (AMD EPYC).", "r²SCAN single point with electric field gradients (36 atoms, 90 k-points, spin-polarised): 65 s on 16 vCPUs (AMD EPYC).", "r²SCAN single point (36 atoms, 90 k-points, spin-polarised): 1.7 min on 16 vCPUs (AMD EPYC).", "Together these used 64 vCPU-minutes."]}}